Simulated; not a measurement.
{"formula": "Pb3GeO5", "space_group": "P2_1", "property": "elastic stiffness", "method": {"name": "r²SCAN, from the stresses under strains of about 1% with the atoms relaxed, at 0 K", "program": "dft", "known_error": "In our tests of r²SCAN on semiconductors and insulators without moments, the bulk modulus was typically 6% from the measured one (167 crystals), and the shear modulus 4%, mostly too high (57)."}, "notes": ["The constants are the independent ones, in Voigt's notation, with x along a and y in the plane of a and b.", "The first three moduli are a polycrystal's, as Hill's means of Reuss's and Voigt's bounds, and they give the sound speeds and the Debye temperature. The hydrostatic bulk modulus is a single crystal's, in the limit of zero pressure. The minimum conductivity is Cahill's estimate of what vibrations alone would carry in the same solid fully disordered, at high temperature, and isn't the crystal's.", "An elastically stable crystal can still have unstable vibrations.", "The values leave out spin–orbit coupling.", "The remaining notes are on the crystal's structure and ground state.", "The gap in r²SCAN is typically 20 to 30% too narrow, by our tests.", "With spin–orbit coupling a gap in r²SCAN is usually too narrow, so it needn't be nearer the real one than the gap without."], "caution": "The crystal's structure or ground state is in some doubt; see the notes after the results.", "values": {"bulk_modulus_GPa": 30.3, "shear_modulus_GPa": 25.3, "young_modulus_GPa": 59.5, "poisson_ratio": 0.17, "elastically_stable": true, "elastic_constants_GPa": {"C11": 56.3, "C12": 23.3, "C13": 8.1, "C22": 54.5, "C23": 15.7, "C33": 68.6, "C44": 26.4, "C55": 27.7, "C66": 32.9, "C15": 2.8, "C25": 2.3, "C35": 0.2, "C46": 1.8}, "density_g_per_cm3": 8.28, "hydrostatic_bulk_modulus_GPa": 30.2, "bulk_modulus_bounds_GPa": [30.2, 30.4], "shear_modulus_bounds_GPa": [24.5, 26.2], "universal_anisotropy_index": 0.36, "bulk_over_shear_modulus": 1.2, "young_moduli_along_x_y_z_GPa": [46.2, 42.5, 64.0], "linear_compressibilities_along_x_y_z_per_TPa": [12.1, 10.1, 10.8], "longitudinal_sound_speed_km_per_s": 2.78, "transverse_sound_speed_km_per_s": 1.75, "mean_sound_speed_km_per_s": 1.93, "debye_temperature_K": 222, "minimum_lattice_thermal_conductivity_W_per_m_K": 0.52}, "structure": {"cell": {"a": 5.314, "b": 10.552, "c": 5.543, "beta": 93.17}, "sites": [["Pb", "2a", 0.0058, 0, 0.019], ["Pb", "2a", 0.0146, 0.7332, 0.4953], ["Pb", "2a", 0.476, 0.2487, 0.0526], ["Ge", "2a", 0.4758, 0.0082, 0.5536], ["O", "2a", 0.1248, 0.6936, 0.8933], ["O", "2a", 0.2, 0.5434, 0.4029], ["O", "2a", 0.3332, 0.0691, 0.8109], ["O", "2a", 0.3296, 0.0904, 0.3058], ["O", "2a", 0.4265, 0.8446, 0.5323]], "relaxed_in": "r²SCAN", "starting_structure": "a measured one from the Crystallography Open Database"}, "ground_state": {"method": "r²SCAN", "program": "dft", "energy_above_hull_meV_per_atom": 0, "magnetic_order": "none"}, "notes_on_the_results": {"notes": ["The remaining notes are on the crystal's structure and ground state.", "Learned potentials relaxed some other structures of this formula and put them higher, and DFT didn't calculate them, so one may still be lower."]}, "run_times": {"this_property": ["r²SCAN relaxation in a fixed cell for the elastic constants, 6 runs (18 atoms, 64 k-points): from 65 s to 3.1 min (both of those: 6 steps) on 4 vCPUs, summing to 12 min.", "r²SCAN relaxation in a fixed cell for the elastic constants, 2 runs (18 atoms, 64 k-points, 6 steps): 5 s each on one H100 GPU.", "r²SCAN relaxation in a fixed cell for the elastic constants (18 atoms, 64 k-points, 6 steps): 47 s on 16 vCPUs (AMD EPYC).", "Together these used 60 vCPU-minutes and 9 s of an H100."]}}